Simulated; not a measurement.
{"what": "Modifying a surface, as before an etch: added HCl, on hydroxylated monoclinic HfO₂(-111), with 2.3 terminal OH and 2.3 bridging OH per nm²", "coverage": "4 HCl molecules in the cell, which is 3.1 per nm², or 4/3 for each (1×1) cell of the unreconstructed face", "series": "The coverage changes, through 1, 2, 4, 6 and 8 in the cell.", "method": "Plane-wave PAW DFT in our DFT code, with a smooth cutoff centred on 570 eV, a Γ-centred 2×2 mesh, a dipole correction, and Gaussian smearing of 0.02 eV, extrapolated to zero. Slabs and gases were relaxed in r²SCAN+rVV10. RPBE, rev-vdW-DF2 and HSE06 are single points on the r²SCAN+rVV10 structures and lattice, and of those only rev-vdW-DF2 has dispersion. The cell keeps the untreated lattice, so a modified layer can be strained. Energies have no zero-point, thermal or spin–orbit terms, and none is a barrier. Each slab's energy had a search for lower electronic states, spin-polarised ones included (a lighter one in HSE06). Each gas is the lowest of a few shapes, in each functional's own lowest spin, which needn't be the measured ground state.", "starting_surface": "Hf₃₆H₁₂O₇₈, over 131.0 Å². The slab was cut from the bulk crystal, with 3 trilayers, of which the lowest is held. Water was split on it, at places that were sought with the learned potential PET-MAD and ranked in r²SCAN+rVV10. Its back has the same ending, which is held too. A terminal OH can lean over to bridge two Hf at almost no change of energy, so an adsorbate can move it. On the like face of ZrO₂ every OH is bridging.", "search": "Basin hopping with short anneals, on the learned potentials PET-MAD-XS and PET-MAD-S (1.6), which have no spin, tried 6,654 structures, with the added atoms on the surface, in its bonds and beneath it. From the lowest, 200 more were tried on another learned potential. The lowest structures on like materials and with other added elements were also tried here, first on a learned potential. The structure shown was missed by this coverage's own search, and made from the lowest on a material with other elements of the same groups. The surface's own atoms could move, but none was added or lost. A structure didn't count if a molecule had come off (but for a hydride that hydrogen bonds hold), if two like added atoms had bonded, if one lay among the held atoms, or if it stood over 6 Å above the starting top. DFT calculated 21 of them and relaxed 19, with PET-MAD-S choosing the optimiser's steps. The lowest in this cell needn't be the real surface's form, nor one that it can reach.", "known_errors": "This surface's values haven't been checked against measurements. On elemental metals, r²SCAN+rVV10 overbound 14 measured adatoms by a mean 12% of their bonds (0.41 eV), and RPBE erred by 5%. Against nine measured enthalpies of reactions among main-group gases, the bare electronic energies were off by a mean 2% (0.16 eV) in r²SCAN+rVV10, 8% in RPBE, 5% in rev-vdW-DF2 and 2% in HSE06. Against four of tungsten's fluorides, which also lack spin–orbit coupling, r²SCAN+rVV10 overbound by a mean 7% (0.9 eV). Removal energies haven't been checked against measurements, and aren't etch rates. They can jump by several eV between coverages, with how well the hole heals. Of about 1,600 whose remaining atoms another calculation also reached, a fifth were over 10% lower with the rest in its lowest known form. RPBE's removal energies can be far below the others'. In one test each on Si, TiN and HfO₂, relaxing the slabs in RPBE at its own volume raised them by 1, 5 and 19% (up to 0.65 eV), which closed under a fifth of that difference. A second search, twice as hard and from another seed, ended over 0.05 eV a cell above or below the first in 3 of 78 plain overlayers, and in 33 of 76 rebuilt layers. Those 33 differed by a median 3% of the mean reaction energy (0.04 eV), and four by over 10%. On the same structures and one k-point, VASP differed from our DFT code by a mean 0.7% in both 173 reaction energies (0.01 eV) and 100 removal energies (0.03 eV).", "lowest_structure_in_r²SCAN+rVV10": "The added atoms lie on the surface, and break none of its back bonds. Still whole: 0 of the 4 HCl. Formed, and still on the surface: 3 H₂O (3 bonded to an atom of the surface).", "reaction_energies_eV (negative is downhill)": [{"reaction": "HCl(g) → HCl(surface, split or whole)", "mean_from_the_starting_surface": {"r²SCAN+rVV10": -1.8, "RPBE": -1.02, "rev-vdW-DF2": -1.56, "HSE06": -1.5}, "methods_on_its_sign": "they agree", "mean_from_2_to_4_in_the_cell": {"r²SCAN+rVV10": -1.7, "RPBE": -0.83, "rev-vdW-DF2": -1.45, "HSE06": -1.37}}], "taking_off_an_atom": {"about": "The energy to take one atom of the surface into the gas, alone or with ligands from within 5 Å. PET-MAD-S ranked up to 12 unlike atoms that have enough within that reach, mostly with only their own and the nearest others, and DFT relaxed what the easiest of those left behind. That had no further search, so each value is an upper bound on its reaction's energy in this cell. A lone atom was taken from a modified site. Bonds and moves are net changes, since a like atom can drop into the hole. Only these products were tried.", "from_this_surface": [{"leaves_as": "H₂O(g)", "its_unpaired_electrons_in_r²SCAN+rVV10": 0, "energy_eV": {"r²SCAN+rVV10": 1.38, "RPBE": 0.71, "rev-vdW-DF2": 1.22, "HSE06": 1.07}, "methods_on_the_sign": "they agree", "bonds_cut": {"Hf–O": 1}, "its_ligands": "It had 2 of its 2 ligands already.", "atoms_tried": 12, "largest_move_of_the_rest_Å": 0.31}]}, "the_modified_layer": {"about": "All in r²SCAN+rVV10, as means over each group. For the surface's own atoms, two numbers are the values before and after the modification. Bonds are judged by distance. A back bond joins two of the starting surface's atoms, other than H and terminal groups, and counts as broken once it's 25% longer or another atom has gone into it. ICOHP (more negative for a stronger covalent bond, and not a bond energy) and the bond order ICOBI come from our DFT code's own, still provisional projection, and compare only between bonds of the same elements. Bader's charges are left out where their basins are in doubt. Löwdin's depend on the projection, and show only trends.", "added_atoms": [{"atoms": "4 Cl, bonded to 1 Hf", "height_over_those_Å": 2.52, "Bader_charge_e": -0.73, "Löwdin_charge_e": -0.46, "Cl–Hf": {"length_Å": 2.593, "range_Å": [2.53, 2.67], "ICOHP_eV": -3.49, "ICOBI": 0.53}}, {"atoms": "4 H, bonded to 1 O", "height_over_those_Å": 0.48, "Bader_charge_e": 0.62, "Löwdin_charge_e": 0.41, "H–O": {"length_Å": 0.977, "ICOHP_eV": -8.9, "ICOBI": 0.73}}], "lowest_and_highest_added_atom_over_the_starting_top_Å": [-0.83, 0.45], "mean_distance_to_the_nearest_like_added_atom_Å": {"Cl": 4.78, "H": 3.91}, "the_surface's_atoms": [{"atoms": "4 Hf, bonded to 1 Cl of the added atoms", "rise_Å": 0.02, "Bader_charge_e": [2.71, 2.7], "change_of_Löwdin_charge_e": -0.07, "back_bonds_an_atom": {"before": 6.0, "kept": 6.0}, "kept_back_bonds": {"to": "O", "length_Å": [2.145, 2.14], "ICOHP_eV": [-4.47, -4.46], "ICOBI": [0.545, 0.535]}}, {"atoms": "4 O, bonded to 1 H of the added atoms", "rise_Å": 0.33, "Bader_charge_e": [-1.28, -1.27], "change_of_Löwdin_charge_e": 0.09, "back_bonds_an_atom": {"before": 0.8, "kept": 0.8}, "kept_back_bonds": {"to": "Hf", "length_Å": [2.169, 2.293], "ICOHP_eV": [-4.49, -3.04], "ICOBI": [0.572, 0.349]}}], "broken_back_bonds_in_the_cell": 0}, "levels_eV": {"about": "The edges are the highest filled and lowest empty levels on the mesh, from the vacuum over the top face. The whole slab's are often states of its untreated back, so the upper half's take only levels with a third or more of their weight above about the starting slab's middle, and can jump by 1 eV or more as a level crosses that share. They are a thin slab's, which may be surface states, and aren't the bulk's ionisation energy or electron affinity.", "edges": {"r²SCAN+rVV10": {"before": {"whole_slab": [-7.01, -2.14], "upper_half": [-7.01, -2.14]}, "after": {"whole_slab": [-7.39, -2.67], "upper_half": [-7.39, -2.67]}}, "HSE06": {"before": {"whole_slab": [-7.74, -1.76], "upper_half": [-7.74, -1.76]}, "after": {"whole_slab": [-8.06, -2.26], "upper_half": [-8.06, -2.26]}}}, "rise_of_the_vacuum_level_over_the_held_atoms'_potential": {"r²SCAN+rVV10": 0.44, "RPBE": 0.48, "rev-vdW-DF2": 0.41, "HSE06": 0.46}}, "other_structures": {"others_that_r²SCAN+rVV10_relaxed_to_within_0.01_to_0.2_eV_a_cell": 6, "some_with_other_sites_or_bonds (which needn't be the next lowest)": [{"r²SCAN+rVV10_energy_above_this_one_eV_a_cell": 0.06, "added_atoms": "4 Cl bonded to 1 Hf; 4 H bonded to 1 O. Broken bonds of the surface's own: 1."}]}, "structure": {"about": "Relaxed in r²SCAN+rVV10, in Cartesian Å, and without its 81 deepest atoms.", "cell": [[11.87, 0.0, 0.0], [-4.945, 11.033, 0.0], [0.0, 0.0, 31.0]], "added": ["Cl 10.13 3.57 13.73", "H 3.97 0.84 13.66", "Cl 4.85 3.25 13.55", "H -1.20 5.97 13.47", "H 6.74 2.45 13.27", "Cl -3.76 9.84 13.21", "Cl 2.21 6.57 13.14", "H 4.05 5.13 12.46"], "others": ["H -1.81 10.54 13.58", "O -0.92 10.93 13.40", "H 0.11 6.81 13.39", "H 8.35 2.42 13.34", "O -0.84 6.82 13.15", "H 1.23 9.72 12.98", "H 0.50 2.33 12.97", "O 7.56 2.06 12.88", "H 6.50 5.71 12.88", "O 6.61 6.30 12.12", "O 0.49 2.59 12.05", "O 1.15 9.91 12.04", "O 3.95 9.07 11.52", "O 4.06 5.25 11.49", "O -2.40 5.36 11.47", "O 3.25 1.63 11.47", "O 9.64 1.54 11.32", "O -1.58 8.95 11.32", "Hf -1.28 3.52 11.21", "Hf -0.60 10.83 11.15", "Hf 5.05 7.28 11.06", "O 0.06 5.11 11.05", "O 5.69 1.39 10.97", "O 6.34 8.79 10.90", "Hf -1.16 6.95 10.90", "Hf 4.53 3.12 10.90", "O 6.51 3.79 10.82", "Hf 5.16 10.61 10.77", "Hf -3.57 9.37 10.73", "Hf 1.92 5.70 10.71", "Hf 7.65 1.96 10.69", "O 0.21 0.14 10.66", "O 0.84 7.49 10.61", "Hf 7.73 5.38 10.45", "Hf 2.16 9.05 10.45", "Hf 1.48 1.71 10.43", "O 2.49 3.74 10.13", "O -3.22 7.39 10.11", "O 3.08 11.03 10.05", "O 3.28 7.21 9.92", "O 8.85 3.54 9.90", "O -2.35 10.90 9.88", "O -0.23 2.73 9.60", "O 0.45 10.04 9.58", "O 5.99 6.35 9.58"]}, "beyond_DFT": {"method": "The RPA is exact exchange and the random-phase approximation's correlation on PBEsol's orbitals, in our DFT code, as single points without spin on the r²SCAN+rVV10 structures, and rSE adds renormalised single excitations. The slabs have one shifted k-point, or 2×2 where that needed a large correction, and 10 Å or more of vacuum, and the response a cutoff of 200 eV, with our DFT code's own corrections for the mesh and that cutoff. A 2×2 mesh moved three such energies by at most 2%, and six with large corrections by 1 to 22% (about 0.02 eV at most). 400 eV moved three on Si(100) by about 1%. These values haven't been checked against measurements.", "k_mesh": "1×1", "reaction": "HCl(g) → HCl(surface, split or whole)", "mean_from_the_starting_surface_eV": {"RPA": -1.6, "RPA+rSE": -1.63}, "doubts": ["rSE may overbind on a metal with an empty d shell: against 13 measured adsorptions on TiO₂ it did so by a mean 29% (0.23 eV), where the plain RPA erred by 8%."]}, "run_times": ["r²SCAN+rVV10 relaxation of the starting surface in our DFT code, with other functionals' single points (126 atoms): 916 s on 16 vCPUs (AMD EPYC).", "r²SCAN+rVV10 relaxations of a gas in our DFT code, with other functionals' single points, 2 runs (2 to 3 atoms): 291 to 800 s each on 8 vCPUs (AMD EPYC).", "relaxations with the treatment undone, on the learned potential PET-MAD-S (1.6): 48 s on 16 vCPUs (AMD EPYC 9755).", "HSE06 single points in our DFT code, from r²SCAN+rVV10's states, 2 runs (126 to 134 atoms): 82 to 148 s each on one H100.", "basin hopping on the learned potentials PET-MAD-XS and PET-MAD-S (1.6), 2 runs (134 atoms): 1,739 to 2,210 s each on 16 vCPUs (AMD EPYC).", "random changes to structures, with no calculation: 9 s on 4 vCPUs (AMD EPYC).", "relaxations with a learned potential, and not DFT, 3 runs (134 atoms): 1 to 28 s each on one shared H100.", "r²SCAN+rVV10 relaxations of a coverage's candidates in our DFT code, with other functionals' single points, 2 runs (134 atoms): 2,216 to 4,761 s each on 16 vCPUs (AMD EPYC, AMD EPYC 9755).", "r²SCAN+rVV10 relaxations of the surfaces that products leave behind, in our DFT code, with other functionals' single points (131 atoms): 2,703 s on 16 vCPUs (AMD EPYC 9755).", "the RPA on PBEsol's orbitals, in our DFT code, 2 runs (2 to 134 atoms): 12 to 87 s each on one H100.", "the RPA on PBEsol's orbitals, in our DFT code (126 atoms): 64 s on one H200."]}